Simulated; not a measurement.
{"formula": "Sc2AsSe", "space_group": "R-3m", "property": "relaxed structure and formation energy", "method": {"name": "r²SCAN", "program": "dft", "known_error": "On compounds other than oxides and halides in our tests, it missed measured formation enthalpies by 0.06 eV per atom and volumes by 1.6% on average. Its competing phases and elements may have used any of our builds. Put on one zero, their energies agreed within 0.13 meV per atom in nine of ten, but about one magnetic run in fifty ended in another state."}, "notes": ["A learned potential took the relaxation's first steps, and DFT finished it. No distortion of lower symmetry was looked for, except any that an order of spins or orbitals brings, so the crystal may be unstable against one.", "The hull is built from a list of measured and predicted phases of these elements, in the same method. Most of those were relaxed by a learned potential and then loosely by DFT, which in a few left the potential's cell as it was.", "In our tests the cohesive energies of 22 transition metals missed by 0.4 eV per atom on average, and a compound carries its elements' errors in proportion.", "The states at the Fermi level are averaged over about 0.1 eV.", "The formation energy is relative to hcp Sc (ferromagnetic in r²SCAN, unlike the real metal; the moments lower that metal by about 40 meV per Sc atom), black As (not its usual form) and trigonal Se."], "structure": {"cell": {"a": 3.862, "c": 19.055}, "sites": [["Sc", "6c", 0, 0, 0.2548], ["As", "3a", 0, 0, 0], ["Se", "3b", 0, 0, 0.5]], "relaxed_in": "r²SCAN", "before_relaxation": {"source": "a calculated one from the Alexandria database", "space_group": "R-3m", "cell": {"a": 3.871, "c": 19.117}, "sites": [["Sc", "6c", 0, 0, 0.2545], ["As", "3a", 0, 0, 0], ["Se", "3b", 0, 0, 0.5]]}}, "values": {"formation_energy_eV_per_atom": -1.761, "energy_above_hull_meV_per_atom": 6, "cohesive_energy_eV_per_atom": 5.12, "band_gap_eV": 0.0, "states_at_fermi_level_per_eV_per_atom": 0.42, "unenhanced_sommerfeld_coefficient_mJ_per_K2_per_mol_of_atoms": 0.99, "density_g_per_cm3": 4.94, "volume_Å3_per_atom": 20.51, "magnetic_order": "none", "dimensions_of_bonding": 3, "is_polar": false, "nearest_neighbours_Å": {"Sc–As": 2.68, "Sc–Se": 2.79}, "neighbours": {"Sc": "3 As at 2.68 Å and 3 Se at 2.79 Å [ScAs₃Se₃ octahedron]", "As": "6 Sc at 2.68 Å", "Se": "6 Sc at 2.79 Å"}, "shortest_distances_of_other_pairs_Å": {"Sc–Sc": 3.73}, "lowest_mixture_of_other_formulas": [{"formula": "Sc3AsSe2", "space_group": "C2/m", "share_of_atoms": 0.5, "formation_energy_eV_per_atom": -1.786, "structure_is_by_analogy": true}, {"formula": "Sc3As2Se", "space_group": "Immm", "share_of_atoms": 0.5, "formation_energy_eV_per_atom": -1.724, "structure_is_from": "OQMD"}], "energy_above_that_mixture_meV_per_atom": -6}, "notes_on_the_results": {"notes": ["Through its 3 As and 3 Se, Sc shares edges with 12 Sc, and corners with 6 Sc (Sc–As/Se–Sc 180°).", "The crystal lies 6 meV per atom above another structure of this formula, one from Alexandria in space group P6_3/mmc. That structure has a formation energy of −1.767 eV per atom and 20.6 Å³ per atom, and is listed with 8 atoms in its primitive cell. On its own mesh of k-points, that structure's gap is zero in r²SCAN.", "No lower state came from starting with parallel spins."]}, "run_times": {"relaxation_and_ground_state": ["The learned potential PET-MAD, first guess at the structure, which DFT may not use (4 atoms): 10 s on 4 vCPUs (AMD EPYC).", "r²SCAN single point, 4 runs (4 atoms): from 5 s (500 k-points, light settings) to 10 s (500 k-points, spin-polarised, light settings) on 4 vCPUs (AMD EPYC), summing to 29 s.", "r²SCAN relaxation (4 atoms, 500 k-points, 4 steps): 9 s on 4 vCPUs (AMD EPYC).", "r²SCAN relaxation (4 atoms, 2,916 k-points, 4 steps): 10 s on 16 vCPUs (AMD EPYC).", "r²SCAN single point with band energies (4 atoms, 500 k-points, bands at 300 k-points): 16 s on 4 vCPUs (AMD EPYC).", "Together these used 6.9 vCPU-minutes."]}}